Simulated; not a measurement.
{"formula": "C22H12Cl2N2O", "space_group": "P-1", "property": "effective masses", "method": {"name": "r²SCAN+rVV10 without spin–orbit coupling or phonons, as the bare bands' conductivity masses, averaged over each edge's carriers at 300 K", "program": "The DFT code and BoltzTraP2 26.3.1"}, "notes": ["A carrier's mass is the harmonic mean over directions.", "The distance to the next band is the least at one k-point, among the states within 0.1 eV of the edge.", "A density-of-states mass gives the effective density of states at 300 K, and can lie under the conductivity mass where a band isn't parabolic.", "Values are capped at 50 mₑ. A heavier mass is only rough, and the interpolation's noise can make it far too light.", "Coordinates of k are in the reciprocal axes of the conventional cell.", "The remaining notes are on the crystal's structure and ground state.", "In a crystal of molecules, the gap in r²SCAN+rVV10 was typically 35 to 45% narrower than by G₀W₀ in our tests."], "values": {"electron_mass_mₑ": 5.5, "electron_masses_by_direction_mₑ": {"at 7° from [1−10]": 2.5, "at 24° from [11−1]": 12, "at 18° from c": 15}, "electron_density_of_states_mass_mₑ": 5.7, "effective_density_of_conduction_states_at_300_K_per_cm3": 3.4e+20, "conduction_bottom_at": "zone-boundary point k = (0, 0.5, 0.5)", "distance_to_the_next_conduction_band_eV": 0.0, "hole_mass_mₑ": "over 50", "hole_masses_by_direction_mₑ": {"at 19° from b": 33, "at 21° from a": 45, "at 11° from [1−11]": "over 50"}, "hole_density_of_states_mass_mₑ": 16, "effective_density_of_valence_states_at_300_K_per_cm3": 1.6e+21, "valence_top_at": "zone-boundary point k = (0, 0.5, 0.5)", "distance_to_the_next_valence_band_eV": 0.0}, "structure": {"cell": {"a": 7.634, "b": 8.903, "c": 13.386, "alpha": 78.43, "beta": 85.64, "gamma": 72.84}, "sites": [["C", "2i", 0.0079, 0.3747, 0.3515], ["C", "2i", 0.0208, 0.9835, 0.3162], ["C", "2i", 0.0609, 0.8388, 0.271], ["C", "2i", 0.0941, 0.1125, 0.2948], ["C", "2i", 0.1088, 0.5314, 0.589], ["C", "2i", 0.128, 0.9814, 0.6129], ["C", "2i", 0.1436, 0.8303, 0.5916], ["C", "2i", 0.248, 0.1376, 0.1219], ["C", "2i", 0.2449, 0.7591, 0.2328], ["C", "2i", 0.2444, 0.1414, 0.2262], ["C", "2i", 0.2463, 0.5855, 0.5285], ["C", "2i", 0.2386, 0.0788, 0.5695], ["C", "2i", 0.253, 0.6579, 0.1638], ["C", "2i", 0.265, 0.7331, 0.5307], ["C", "2i", 0.3989, 0.1515, 0.06], ["C", "2i", 0.3973, 0.1651, 0.2657], ["C", "2i", 0.4076, 0.7732, 0.2656], ["C", "2i", 0.4198, 0.5734, 0.1276], ["C", "2i", 0.42, 0.4098, 0.8387], ["C", "2i", 0.4236, 0.3108, 0.77], ["C", "2i", 0.4514, 0.8214, 0.7957], ["C", "2i", 0.4495, 0.8302, 0.8982], ["H", "2i", 0.0977, 0.413, 0.5904], ["H", "2i", 0.1131, 0.4109, 0.3024], ["H", "2i", 0.1261, 0.6479, 0.1384], ["H", "2i", 0.3378, 0.5076, 0.4821], ["H", "2i", 0.2979, 0.2979, 0.7458], ["H", "2i", 0.3735, 0.7765, 0.4894], ["H", "2i", 0.334, 0.8049, 0.7636], ["H", "2i", 0.3311, 0.8208, 0.9464], ["H", "2i", 0.3964, 0.1472, 0.98], ["H", "2i", 0.4052, 0.8488, 0.32], ["H", "2i", 0.3976, 0.1672, 0.3465], ["H", "2i", 0.4257, 0.4954, 0.0743], ["O", "2i", 0.0657, 0.2183, 0.7334], ["N", "2i", 0.0067, 0.775, 0.6489], ["N", "2i", 0.3315, 0.1575, 0.5311], ["Cl", "2i", 0.0642, 0.1122, 0.0652], ["Cl", "2i", 0.2106, 0.5141, 0.8857]], "relaxed_in": "r²SCAN+rVV10", "starting_structure": "a measured one from the Crystallography Open Database"}, "ground_state": {"method": "r²SCAN+rVV10", "program": "dft", "energy_above_hull_meV_per_atom": 320, "magnetic_order": "none"}, "notes_on_the_results": {"notes": ["Holes, whose edge lies at the zone-boundary point k = (0, 0.5, 0.5): 33.1 mₑ at 19° from b, 45.2 at 21° from a and 200 at 11° from [1−11], with a harmonic mean of 52. Their density-of-states mass, with all bands and valleys, is 16.3 mₑ. At the edge's own wavevector, the next band lies 0.01 eV lower. Among the states within 0.1 eV of the edge, that vertical distance falls to zero.", "The remaining notes are on the crystal's structure and ground state.", "Its volume ends 7% smaller than in the measured structure from which it began. The calculation leaves out thermal and zero-point expansion."], "on_the_method": {"known_error": "We have no test on crystals of molecules or on bands as narrow as its electrons' and holes', whose masses depend strongly on the functional, and whose real carriers often hop as small polarons."}}, "run_times": {"this_property": ["r²SCAN+rVV10 single point with band energies, 5 runs (78 atoms, 12 k-points): from 6 s (bands at 1 k-point) to 2.4 min (bands at 320 k-points) on 16 vCPUs, summing to 6.7 min.", "BoltzTraP2, band interpolation and Boltzmann transport (78 atoms, 4 bands, 207 irreducible k-points): 3 s on 4 vCPUs (AMD EPYC).", "Together these used 1.8 vCPU-hours."]}}